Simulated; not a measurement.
{"formula": "BaSr3Zn2", "space_group": "C2/m", "property": "Bader charges", "method": {"name": "r²SCAN, with Bader's analysis of the density", "program": "our DFT code", "known_error": "In our tests on over 100 crystals, our DFT code's and VASP's mean charges of an element differed by 0.01 e in the median, and by about 0.3 e at most, in perchlorates, where our DFT code's match a calculation with all the electrons."}, "notes": ["Sites are numbered by element in the order of the structure's list, and are given only where an element's atoms differ by 0.05 e or more.", "A Bader charge is not an oxidation state: in a salt it's usually smaller, and in an alloy it also counts how the atoms share the space.", "Our own script averages the atoms' charges, and gives any maximum of the density on a bond between two like atoms of a non-metal or metalloid to those atoms.", "Electrons between the atoms, as in an electride, count as an atom's unless the density has a maximum there."], "caution": "The crystal's structure or ground state is in some doubt; see the notes after the results.", "structure": {"cell": {"a": 19.628, "b": 4.497, "c": 13.864, "beta": 123.25}, "sites": [["Ba", "4i", 0.1619, 0, 0.2467], ["Sr", "4i", 0.1522, 0, 0.7495], ["Sr", "4i", 0.4131, 0, 0.554], ["Sr", "4i", 0.4155, 0, 0.0644], ["Zn", "4i", 0.2352, 0, 0.5346], ["Zn", "4i", 0.2378, 0, 0.0349]], "relaxed_in": "r²SCAN", "starting_structure": "a calculated one from the Alexandria database"}, "values": {"mean_charges_e": {"Ba": 0.82, "Sr": 0.71, "Zn": -1.47}, "charges_of_unlike_sites_e": {"Sr1": 0.95, "Sr2": 0.74, "Sr3": 0.44, "Zn1": -1.32, "Zn2": -1.62}, "mean_basin_volumes_Å3": {"Ba": 42.2, "Sr": 41.8, "Zn": 44.1}}, "ground_state": {"method": "r²SCAN", "program": "our DFT code", "energy_above_hull_meV_per_atom": 23, "magnetic_order": "none", "kind_of_order_is_decided_in_this_method": false}, "notes_on_the_results": {"notes": ["The remaining notes are on the crystal's structure and ground state.", "Another structure of this formula, one from OQMD in space group P4mm, lies 14 meV per atom below the crystal.", "A rougher run with a net moment of 2 μB held in the primitive cell lay 5.7 meV per atom lower, so a state with moments probably lies lower."]}, "run_times": {"this_property": ["Our DFT code, r²SCAN single point with Bader charges (12 atoms, 225 k-points): 28 s on 16 vCPUs (Intel Xeon)."]}}